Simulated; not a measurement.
{"formula": "FeTi6S12", "space_group": "C2/m", "property": "band gap", "method": {"name": "HSE06, without phonons or spin–orbit coupling", "program": "dft", "known_error": "In our tests HSE06 left no gap in two magnets that are measured to have one of about 1 eV or more."}, "notes": ["The calculation keeps the crystal's symmetry, so it could miss a gap that needs orbitals or charges to order, or atoms to pair.", "The remaining notes are on the crystal's structure and ground state.", "Without a U, r²SCAN can turn an insulating sulfide or selenide with moments into a metal, as r²SCAN did GaV₄S₈ in our tests, though most such metals had no gap in HSE06 either.", "r²SCAN can give a metal moments that are too large, or that the real one lacks, and can choose the wrong order."], "structure": {"cell": {"a": 12.972, "b": 10.263, "c": 5.939, "beta": 116.95}, "sites": [["Fe", "2a", 0, 0, 0], ["Ti", "4i", 0.2515, 0, 0.252], ["Ti", "8j", 0.2495, 0.3329, 0.2561], ["S", "4i", 0.1243, 0, 0.4584], ["S", "4i", 0.369, 0, 0.0323], ["S", "8j", 0.1259, 0.1684, 0.9607], ["S", "8j", 0.1279, 0.3336, 0.4621]], "relaxed_in": "r²SCAN", "starting_structure": "a guess, made by putting other elements into another crystal's structure, and relaxing or resizing it with learned potentials"}, "values": {"band_gap_eV": 0.0}, "ground_state": {"method": "r²SCAN", "program": "dft", "energy_above_hull_meV_per_atom": 0, "band_gap_eV": 0.0, "magnetic_order": "ferromagnetic"}, "notes_on_the_results": {"notes": ["It isn't counted as a half-metal in HSE06: the majority spin has a gap of 0.91 eV, but the Fermi level lies at or beyond its upper edge."]}, "run_times": {"this_property": ["HSE06 single point with band energies (19 atoms, 45 k-points, bands at 11 k-points, spin-polarised): 2.4 min on 16 vCPUs (AMD EPYC).", "HSE06 single point with band energies (19 atoms, 45 k-points, bands at 11 k-points, spin-polarised): 2.5 min on 32 vCPUs (AMD EPYC).", "PBEsol+U single point, 5 runs (19 atoms, 12 k-points, spin-polarised): 22 s to 1.7 min each on 4 vCPUs (AMD EPYC), summing to 3.3 min.", "PBEsol+U search for the lowest filling of the orbitals (19 atoms, 12 k-points, spin-polarised, light settings): 7.9 min on 4 vCPUs (AMD EPYC).", "PBEsol+U single point (19 atoms, 12 k-points, spin-polarised): 21 s on 4 vCPUs (AMD EPYC).", "Together these used 2.7 vCPU-hours."]}}